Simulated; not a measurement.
{"formula": "Sc5MgIr6", "space_group": "Immm", "property": "plasma frequency and Fermi velocity", "method": {"name": "r²SCAN", "program": "The DFT code and BoltzTraP2 26.3.1", "known_error": "In our tests on 28 metals, its plasma frequencies missed the measured ones by 13% in the median and were mostly too high, most of all in the magnets Fe and FeSn, at 1.7 and 2.6 times the measured."}, "notes": ["BoltzTraP2 interpolated the bands from 454 irreducible k-points. The sums over the Fermi surface are at 300 K, without spin–orbit coupling. The plasma frequency is Drude's, unscreened. All electrons are taken to have one mean free path λ, which isn't calculated. Correlations that make electrons heavier are left out."], "values": {"plasma_frequency_eV": 5.05, "rms_fermi_velocity_1e5_m_per_s": 7.91, "resistivity_times_mean_free_path_1e-16_ohm_m2": 16.4, "lowest_plasma_frequency_eV": 4.78, "highest_plasma_frequency_eV": 5.36, "resistivity_times_mean_free_path_along_best_axis_1e-16_ohm_m2": 14.8, "resistivity_times_mean_free_path_along_worst_axis_1e-16_ohm_m2": 18.2}, "structure": {"cell": {"a": 4.51, "b": 6.39, "c": 13.521}, "sites": [["Sc", "2a", 0, 0, 0], ["Sc", "4i", 0, 0, 0.3374], ["Sc", "4j", 0.5, 0, 0.1672], ["Mg", "2d", 0.5, 0, 0.5], ["Ir", "4h", 0, 0.2524, 0.5], ["Ir", "8l", 0, 0.2491, 0.1673]], "relaxed_in": "r²SCAN", "starting_structure": "a calculated one from the Alexandria database"}, "ground_state": {"method": "r²SCAN", "program": "dft", "energy_above_hull_meV_per_atom": 0, "magnetic_order": "none"}, "notes_on_the_results": {"notes": ["The plasma frequency is 5.36 eV along b, 4.99 along c and 4.78 along a, with a root mean square of 5.05. On their own k-mesh, these sums have 0.25 states per eV and atom at the Fermi level.", "The resistivity times λ is 14.8 × 10⁻¹⁶ Ω m² along b, 16.4 along c and 18.2 along a, with a harmonic mean of 16.4."]}, "run_times": {"this_property": ["r²SCAN single point with band energies, 5 runs (12 atoms, 240 k-points): from 11 s (bands at 77 k-points) to 23 s (bands at 320 k-points) on 16 vCPUs (AMD EPYC), summing to 89 s.", "BoltzTraP2, band interpolation and Boltzmann transport, 3 runs (12 atoms): from 12 s (7 bands, 192 irreducible k-points) to 16 s (7 bands, 454 irreducible k-points) on 4 vCPUs (AMD EPYC), summing to 41 s.", "Together these used 26 vCPU-minutes."]}}